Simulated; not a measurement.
{"formula": "C24H20BRb", "space_group": "I-42m", "property": "Seebeck coefficient against doping and temperature", "of": {"carriers": "holes"}, "method": {"name": "Boltzmann equation at a constant relaxation time, on HSE06's bands with spin–orbit coupling, as our own script fitted them to its levels and r²SCAN's", "program": "The DFT code and BoltzTraP2 26.3.1", "known_error": "In our only tests with gaps over 1 eV in r²SCAN, on three oxides and TiCoSb, whose gaps reach 2.2 eV, it fell short of all 14 measured coefficients, typically by a third."}, "notes": ["BoltzTraP2 interpolated the bands from 27 k-points that symmetry leaves distinct, and misses further points near the edges by about 2 meV.", "Each mass is that of one parabolic band with as many holes and the same conductivity or Seebeck coefficient.", "The values without an axis are for grains of all orientations side by side.", "While one sign of carrier conducts, the coefficient depends on how the relaxation time changes with energy, and not on its length. The second set of values has scattering in proportion to the density of states, which in doped crystals missed measurements by more, nearly always falling short, and sometimes had the wrong sign.", "Doping only moves the Fermi level in the static crystal's bands, which is crude at 10²¹ per cm³. Phonon drag and polarons are left out, and whether the crystal can be so doped or so heated isn't calculated.", "The remaining notes are on the crystal's structure and ground state.", "The gap in r²SCAN+rVV10 is typically 20 to 30% too narrow, by our tests."], "caution": "Some of these results are doubtful; see the notes after them.", "structure": {"cell": {"a": 11.008, "c": 7.984}, "sites": [["Rb", "2a", 0, 0, 0], ["B", "2b", 0, 0, 0.5], ["C", "8i", 0.0824, 0.0824, 0.3729], ["C", "8i", 0.2096, 0.2096, 0.1164], ["C", "16j", 0.0395, 0.1926, 0.3065], ["C", "16j", 0.1014, 0.2554, 0.1812], ["H", "8i", 0.2571, 0.2571, 0.0168], ["H", "16j", 0.0459, 0.2292, 0.6482], ["H", "16j", 0.0644, 0.3398, 0.1328]], "relaxed_in": "r²SCAN+rVV10", "starting_structure": "a measured one from the Crystallography Open Database"}, "values": {"net_doping_per_cm3": [1e+18, 1e+19, 1e+20, 1e+21], "seebeck_coefficient_microvolt_per_K": {"300 K": [798, 600, 401, 198], "600 K": [807, 608, 409, 204], "900 K": [813, 614, 416, 211]}, "seebeck_coefficient_with_scattering_by_density_of_states_microvolt_per_K": {"300 K": [837, 639, 440, 240], "600 K": [861, 663, 464, 261], "900 K": [870, 672, 473, 271]}, "seebeck_coefficient_by_axis_microvolt_per_K": {"a": {"300 K": [796, 597, 398, 194], "600 K": [805, 606, 407, 202], "900 K": [812, 614, 415, 211]}, "c": {"300 K": [805, 606, 408, 206], "600 K": [811, 613, 414, 208], "900 K": [814, 615, 416, 211]}}, "conductivity_over_relaxation_time_1e18_per_ohm_m_s": {"300 K": [0.0019, 0.019, 0.19, 1.9], "600 K": [0.0015, 0.015, 0.15, 1.4], "900 K": [0.0012, 0.012, 0.12, 1.1]}, "conductivity_over_relaxation_time_by_axis_1e18_per_ohm_m_s": {"a": {"300 K": [0.002, 0.02, 0.2, 1.9], "600 K": [0.0015, 0.015, 0.15, 1.4], "900 K": [0.0012, 0.012, 0.12, 1.1]}, "c": {"300 K": [0.0019, 0.019, 0.19, 1.8], "600 K": [0.0015, 0.015, 0.15, 1.5], "900 K": [0.0013, 0.013, 0.13, 1.2]}}, "fermi_level_below_the_valence_band_top_eV": {"300 K": [-0.2, -0.14, -0.08, -0.01], "600 K": [-0.42, -0.3, -0.18, -0.06], "900 K": [-0.65, -0.48, -0.3, -0.11]}, "conductivity_mass_in_electron_masses": {"300 K": [14, 14, 15, 15], "600 K": [19, 19, 19, 20], "900 K": [23, 23, 23, 25]}, "seebeck_mass_in_electron_masses": {"300 K": [11, 11, 11, 9.4], "600 K": [5.7, 5.7, 5.6, 5.0], "900 K": [4.0, 4.0, 3.9, 3.5]}, "highest_power_factor_over_relaxation_time_1e10_W_per_m_K2_s": {"300 K": 7.3, "600 K": 5.9, "900 K": 5.1}, "doping_at_that_power_factor_per_cm3": {"300 K": 1e+21, "600 K": 1e+21, "900 K": 1e+21}, "seebeck_coefficient_at_that_power_factor_microvolt_per_K": {"300 K": 198, "600 K": 204, "900 K": 211}, "gap_of_these_bands_eV": 4.72}, "ground_state": {"method": "r²SCAN+rVV10", "program": "dft", "energy_above_hull_meV_per_atom": 133, "magnetic_order": "none"}, "notes_on_the_results": {"notes": ["The holes are so heavy that they may hop rather than move in bands, which the calculation assumes.", "The bands are r²SCAN's, corrected by a fit to HSE06's own levels at 31 k-points. Near the edges the fit misses a point that is left out of it by about 12 meV, on average.", "The bands have a gap of 4.72 eV, against a gap of 4.01 eV in r²SCAN with spin–orbit coupling.", "Within 0.3 eV of their top, the valence bands have maxima at a point near k = (0.5, 0.48, 0.28) (one valley), at the zone-boundary point k = (1, 0, 0) (one valley, 0.01 eV lower) and at Γ (one valley, 0.17 eV lower). Here k is in the reciprocal axes of the conventional cell. Valleys with a barrier of under 15 meV between them count as one.", "The highest power factor is sought among the dopings of 10¹⁷ to 10²¹ per cm³ that give the coefficient the carriers' own sign, and leave the Fermi level within 0.5 eV of the gap. At 300, 600 and 900 K it is still rising at one of those limits."]}, "run_times": {"this_property": ["r²SCAN single point (46 atoms, 3×3×3 k-mesh): 15 s on 4 vCPUs (AMD EPYC).", "r²SCAN single point (46 atoms, 96 k-points): 13 s on 16 vCPUs (AMD EPYC).", "r²SCAN single point with band energies, 2 runs (46 atoms, 3×3×3 k-mesh): 12 s (bands at 32 k-points) and 20 s (bands at 42 k-points) on 16 vCPUs (AMD EPYC).", "r²SCAN+SOC single point with band energies, 4 runs (46 atoms, 3×3×3 k-mesh): from 25 s (bands at 6 k-points) to 98 s (bands at 43 k-points) on 16 vCPUs (Intel Xeon), summing to 4.2 min.", "Gaussian-process model of a hybrid's correction to the bands, 4 runs: 1 to 2 s each on 4 vCPUs (Intel Xeon), summing to 5 s.", "HSE06+SOC single point with band energies, 5 runs (46 atoms, 3×3×3 k-mesh, light settings): from 4.7 min (bands at 3 k-points) to 7.6 min (bands at 6 k-points) on 16 vCPUs (Intel Xeon), summing to 32 min.", "BoltzTraP2, band interpolation and Boltzmann transport (46 atoms, 38 bands, 27 irreducible k-points): 5 s on 4 vCPUs (Intel Xeon).", "BoltzTraP2, band interpolation and search for valleys (46 atoms, 38 bands, 27 irreducible k-points): 2 s on 4 vCPUs (Intel Xeon).", "Together these used 9.8 vCPU-hours."]}}